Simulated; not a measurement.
{"formula": "Sc3Cu2Ga", "space_group": "P4/mmm", "property": "optical response and colour of a metal", "method": {"name": "r²SCAN", "program": "dft", "known_error": "In our tests on 21 metals, its reflectance near 633 nm missed the measured one by 4 percentage points in the median, but by 19 to 28 in copper, TiN and AuAl₂, and in an earlier test by 38 in VN."}, "notes": ["The spectrum is that of independent particles, without local fields or spin–orbit coupling. The free electrons' damping isn't calculated, but taken as 0.1 eV. The transitions between bands are smeared by 0.1 eV, and their lifetimes, which would smooth peaks and dips, are left out.", "A reflectance is a flat surface's at normal incidence, and the colour is that of its mirror reflection in daylight. They and ε are means over polarisations. The film is free-standing and has that mean ε, and the sunlight is AM1.5G. The sphere is far smaller than the wavelength, and a value for a range is a mean over photon energy.", "r²SCAN puts the filled d bands of Cu too high, so any transitions from them begin too low, in a true metal by some tenths of an eV.", "The lowest plasmon is taken as the first energy at which ε₁ rises through zero with an ε₂ under 2, or under 5 if that zero is sharp. The strongest peak of energy loss can lie far higher. Over 8 eV ε₁ often grazes zero, so the plasmon can be many eV wide, and another zero could have counted. Its energy hasn't been tested against measurement."], "caution": "The crystal's structure or ground state is in some doubt; see the notes after the results.", "structure": {"cell": {"a": 3.267, "c": 9.859}, "sites": [["Sc", "1a", 0, 0, 0], ["Sc", "2g", 0, 0, 0.3241], ["Cu", "2h", 0.5, 0.5, 0.1659], ["Ga", "1d", 0.5, 0.5, 0.5]], "relaxed_in": "r²SCAN", "starting_structure": "a calculated one from the Alexandria database"}, "values": {"unscreened_plasma_energy_of_free_electrons_eV": 4.26, "least_unscreened_plasma_energy_over_polarisations_eV": 3.6, "polarisation_of_plasmon_and_onset": "across c", "lowest_plasmon_eV": 13.45, "interband_onset_eV": null, "reflectance_percent": {"450 nm": 40, "550 nm": 46, "633 nm": 51, "650 nm": 50}, "permittivity_at_633_nm": {"ε1": -0.56, "ε2": 16}, "interband_ε2": {"0.5 eV": 55, "0.75 eV": 24, "1 eV": 18, "1.25 eV": 17, "1.5 eV": 16, "2 eV": 15, "3 eV": 10, "5 eV": 9.5}, "plasmonic_quality_−ε1/ε2_at_633_nm": 0.04, "colour_CIELAB": {"L*": 74, "a*": 3, "b*": 7, "C*": 7}, "sunlight_absorbed_by_an_opaque_piece_percent": 46, "daylight_through_a_10_nm_film_percent": 34, "width_of_hyperbolic_range_eV": 0.0, "absorption_of_a_small_sphere_in_water_um2_per_um3": {"400 to 700 nm": 19, "700 to 1350 nm": 7.8}, "mean_interband_ε2_from_800_to_2500_nm": 23}, "ground_state": {"method": "r²SCAN", "program": "dft", "energy_above_hull_meV_per_atom": 13, "magnetic_order": "none"}, "notes_on_the_results": {"notes": ["The free electrons' plasma energy is 4.26 eV (4.5 across c and 3.6 along c). The plasmon is given for light polarised across c, where the crystal conducts best. That polarisation's ε₁ first rises through zero at 1.45 eV, but with an ε₂ of 15 that is too damped to count as a plasmon. The lowest zero that is sharp, or has little loss, is the plasmon at 13.45 eV.", "For light polarised across c, the ε₂ of the transitions between bands is already over 1 at 0.3 eV, the lowest energy that is looked at, so no onset is given. A clear window, in which it stays under 1 just above the plasmon, is looked for only where the plasmon lies under 5 eV.", "At 633 nm, by axis, ε is 0.18 + 16i across c and −2.0 + 15i along c.", "The absorption of a small sphere of it in water has no strong, clear peak between 0.5 and 5 eV, but rises to 51 μm² per μm³ by 5 eV. The sphere's plasmon needs ε₁ near −3.5 and a small ε₂.", "From 3.79 eV to 4.31 eV, ε₁ is negative for one polarisation and positive for another, and that is the widest of several such stretches. But to count as hyperbolic it has to be larger in size than ε₂ in both, and no such range is 0.05 eV wide. Within that stretch it comes nearest at 4.12 eV, where ε is 0.66 + 10i across c and −1.2 + 10i along c.", "The remaining notes are on the crystal's structure and ground state.", "Another structure of this formula, one from Alexandria in space group P-3m1, lies 6 meV per atom below the crystal."]}, "run_times": {"this_property": ["r²SCAN single point with independent-particle optics (6 atoms, 588 k-points, 147-point k-mesh for the optics, 91 bands, k·p interpolation between the k-points): 41 s on 4 vCPUs (AMD EPYC)."]}}